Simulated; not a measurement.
{"formula": "RuZnGe4", "space_group": "I4/mcm", "property": "Bader charges", "method": {"name": "r²SCAN, with Bader's analysis of the density", "program": "our DFT code", "known_error": "In our tests on over 100 crystals, our DFT code's and VASP's mean charges of an element differed by 0.01 e in the median, and by about 0.3 e at most, in perchlorates, where our DFT code's match a calculation with all the electrons."}, "notes": ["A Bader charge is not an oxidation state: in a salt it's usually smaller, and in an alloy it also counts how the atoms share the space.", "Our own script averages the atoms' charges, and gives any maximum of the density on a bond between two like atoms of a non-metal or metalloid to those atoms.", "Electrons between the atoms, as in an electride, count as an atom's unless the density has a maximum there."], "values": {"mean_charges_e": {"Ru": -0.55, "Zn": 0.42, "Ge": 0.03}, "mean_basin_volumes_Å3": {"Ru": 16.6, "Zn": 12.3, "Ge": 17.1}}, "structure": {"cell": {"a": 6.2, "c": 10.139}, "sites": [["Ru", "4a", 0, 0, 0.25], ["Zn", "4c", 0, 0, 0], ["Ge", "16l", 0.1465, 0.6465, 0.1373]], "relaxed_in": "r²SCAN", "starting_structure": "a calculated one from the Alexandria database"}, "ground_state": {"method": "r²SCAN", "program": "our DFT code", "energy_above_hull_meV_per_atom": 92, "magnetic_order": "none"}, "run_times": {"this_property": ["Our DFT code, r²SCAN single point with Bader charges (12 atoms, 432 k-points): 60 s on 4 vCPUs (Intel Xeon)."]}}